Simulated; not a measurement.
{"formula": "Ba5Al5Bi", "space_group": "P-6m2", "property": "phonon-limited electrical resistivity", "method": {"name": "An attempt at harmonic phonons and their coupling to the electrons by linear response in PBEsol, with spin–orbit coupling, and then at the Boltzmann equation, whose result our own script scales to the converged plasma energy", "program": "dft"}, "notes": ["The second relaxation has no spin–orbit coupling.", "It's in PBEsol since we don't run r²SCAN's linear response with spin–orbit coupling."], "caution": "Some of these results are doubtful; see the notes after them.", "structure": {"cell": {"a": 6.074, "c": 11.286}, "sites": [["Ba", "1a", 0, 0, 0], ["Ba", "2h", "1/3", "2/3", 0.3259], ["Ba", "2i", "2/3", "1/3", 0.2174], ["Al", "2g", 0, 0, 0.3236], ["Al", "3k", 0.8225, 0.1775, 0.5], ["Bi", "1c", "1/3", "2/3", 0]], "relaxed_in": "r²SCAN", "starting_structure": "a calculated one, made by putting other elements into a structure from the Materials Project or the Crystallography Open Database and relaxing it with the learned potential PET-OMat"}, "values": {"resistivity_300K_microohm_cm": null}, "ground_state": {"method": "r²SCAN", "program": "dft", "energy_above_hull_meV_per_atom": 0, "magnetic_order": "none"}, "notes_on_the_results": {"notes": ["No value is given. It is a semimetal or a poor metal, with a plasma energy of 1.1 eV in PBEsol, whose few carriers depend too much on the functional and the mesh.", "The run's numbers follow all the same. They may be far off.", "The DFT code relaxed the crystal again in PBEsol, where its volume is 4.9% smaller. Linear response gave its harmonic phonons and their coupling to the electrons, with spin–orbit coupling, on a mesh that stands for a supercell 11 Å wide. The electrons' smearing of 0.4 eV, with which the phonons were calculated, can hide a weak charge-density wave. For the sums over the Fermi surface, the phonons and their coupling were interpolated onto a much denser mesh.", "By the Boltzmann equation, phonons give a perfect crystal 147 μΩ cm at 300 K, as the inverse of its mean conductivity. It is 132 in the plane of a and b, and 187 along c.", "Carriers, in PBEsol: a plasma energy of 1.15 eV, 0.23 states per eV per atom at the Fermi level, and a root mean square speed of 0.26 × 10⁶ m/s. The plasma energy is a root mean square over directions. It is 1.21 in the plane of a and b, and 1.02 along c.", "Scattering: λ = 0.18, and λ_tr = 0.18 with each collision counted by how much it turns the current. Half of λ_tr comes from phonons under 10.4 meV. The lifetime, by Drude's formula, is 25.4 fs.", "In μΩ cm, the resistivity is 1207 λ_tr over the square of the plasma energy in eV, times 0.97 for how fully 300 K excites the phonons, and times 0.90 for the rest: the current favours the states that scatter least, and the bands change within kT of the Fermi level. With only the temperature and the phonons' excitation changed, as in Ziman's formula, it rises by 0.352% per K at 300 K, and falls to 28.0 μΩ cm at 77 K, where that formula errs high. Half of the resistivity at 77 K comes from phonons under 8.7 meV.", "The mean free path, weighted by the current, is 6.93 nm. A square wire 8 nm wide along a, the best of three directions at right angles, would have 216 μΩ cm, if its walls scatter every electron diffusely. Wires in other directions may differ: in our two tests on cubic metals, they gave up to 7% more in NiAl, and about twice as much in ReO₃.", "By Drude's formula, the resistivity is scaled from the plasma energy on the Fermi surface's mesh to the converged one. The mean free path isn't scaled, and its change with the mesh isn't given. With an eighth of the points on the mesh for the Fermi surface, the resistivity comes out within 1%, and the wire's differs by under 1%. The full mesh's density of states is within 3% of the converged one. The phonons' own mesh wasn't refined. At q = (0, 0, 0.5) and q = (0.5, 0, 0.5) in the reciprocal axes of the cell that is given, where a distortion would double the primitive cell, the phonons are merely interpolated, so an instability there could be missed.", "The remaining notes are on the crystal's structure and ground state.", "The ground state's bands, in r²SCAN, touch or overlap only slightly, and that functional can close a real gap."], "on_the_method": {"known_error": "In our tests on 16 heavy metals it gave 0.6 to 1.3 times the measured resistivities, and typically 0.85 times. Those runs had passed the checks that this one failed."}}, "run_times": {"this_property": ["PBEsol single point, 2 runs (11 atoms): 9 s (32 k-points) and 24 s (405 k-points) on 4 vCPUs (Intel Xeon).", "PBEsol relaxation (11 atoms, 144 k-points, 5 steps): 19 s on 4 vCPUs (Intel Xeon).", "PBEsol+SOC DFPT electron–phonon coupling with its ground state, Boltzmann resistivity and Eliashberg equations (11 atoms, 108 k-points, 4-point q-mesh, 2,048-point fine k- and q-mesh): 82 min on 60 vCPUs (Intel Xeon).", "Together these used 82 vCPU-hours."]}}